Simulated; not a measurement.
{"formula": "BiInO3", "space_group": "Pna2_1", "property": "Raman spectrum", "method": {"name": "harmonic modes at Γ, from force constants, Born charges and Raman tensors by perturbation theory in r²SCAN, with Placzek's formula for a powder's areas at 532 nm and 300 K, off resonance", "program": "The DFT code, with our own scripts for the modes, their symmetries and their areas", "known_error": "In our tests on 40 insulators, half of 110 measured Raman lines were met within 1.4%, and nine in ten within 7%; the line of largest area was the one that is measured strongest in 8 of 10 crystals (whose spectra we took from memory), and no efficiency was set against a measured one."}, "notes": ["Strongest means of largest area. Widths aren't calculated, and a narrow line may stand taller.", "Only a few kinds of bond are examined in naming a mode's motion, so it may also stretch others.", "Polar modes are given at their transverse frequencies, with only the Raman area that is scattered within about 15 cm⁻¹ of those. Their longitudinal and oblique waves scatter at other frequencies, and are left out of the lines, the total and the shares.", "The vibrations are calculated without spin–orbit coupling, which can shift them with such heavy atoms.", "The remaining notes are on the crystal's structure and ground state.", "With spin–orbit coupling a gap in r²SCAN is usually too narrow, so it needn't be nearer the real one than the gap without."], "caution": "Some of these results are doubtful; see the notes after them.", "structure": {"cell": {"a": 5.965, "b": 5.624, "c": 8.436}, "sites": [["Bi", "4a", 0.062, 0.0049, 0], ["In", "4a", 0.0023, 0.5023, 0.2208], ["O", "4a", 0.0457, 0.611, 0.4619], ["O", "4a", 0.1671, 0.163, 0.2254], ["O", "4a", 0.2045, 0.197, 0.6427]], "relaxed_in": "r²SCAN", "starting_structure": "a calculated one from the Materials Project"}, "values": {"lines_allowed_by_symmetry": 57, "strongest_line_cm-1": 99, "strongest_line_percent_of_area": 20, "strongest_line_efficiency_1e-9_per_cm_per_sr": 410, "total_efficiency_1e-9_per_cm_per_sr": 2000, "lines": [{"frequency_cm-1": 63, "symmetry": "A2", "area_percent_of_strongest": 30, "kinetic_energy_and_motion": "Bi 95%"}, {"frequency_cm-1": 65, "symmetry": "B2", "area_percent_of_strongest": 2, "kinetic_energy_and_motion": "Bi 74%, O 20%"}, {"frequency_cm-1": 65, "symmetry": "A1", "area_percent_of_strongest": 15, "kinetic_energy_and_motion": "Bi 81%, In 15%"}, {"frequency_cm-1": 70, "symmetry": "A2", "area_percent_of_strongest": 12, "kinetic_energy_and_motion": "Bi 57%, In 25%, O 18%"}, {"frequency_cm-1": 74, "symmetry": "B1", "area_percent_of_strongest": "<1", "kinetic_energy_and_motion": "Bi 72%, In 21%"}, {"frequency_cm-1": 84, "symmetry": "B2", "area_percent_of_strongest": "<1", "kinetic_energy_and_motion": "Bi 70%, In 22%"}, {"frequency_cm-1": 99, "symmetry": "A1", "area_percent_of_strongest": 100, "kinetic_energy_and_motion": "Bi 73%, In 19%"}, {"frequency_cm-1": 108, "symmetry": "A2", "area_percent_of_strongest": 4, "kinetic_energy_and_motion": "Bi 84%"}, {"frequency_cm-1": 112, "symmetry": "A2", "area_percent_of_strongest": 12, "kinetic_energy_and_motion": "Bi 40%, In 35%, O 26%"}, {"frequency_cm-1": 112, "symmetry": "B1", "area_percent_of_strongest": "<1", "kinetic_energy_and_motion": "Bi 82%"}, {"frequency_cm-1": 120, "symmetry": "B1", "area_percent_of_strongest": 5, "kinetic_energy_and_motion": "Bi 43%, In 43%"}, {"frequency_cm-1": 123, "symmetry": "A1", "area_percent_of_strongest": 12, "kinetic_energy_and_motion": "In 60%, Bi 32%"}, {"frequency_cm-1": 124, "symmetry": "B2", "area_percent_of_strongest": 7, "kinetic_energy_and_motion": "Bi 60%, In 22%, O 18%"}, {"frequency_cm-1": 130, "symmetry": "A2", "area_percent_of_strongest": 1, "kinetic_energy_and_motion": "In 88%"}, {"frequency_cm-1": 149, "symmetry": "A1", "area_percent_of_strongest": 76, "kinetic_energy_and_motion": "In 46%, Bi 39%, O 16%"}, {"frequency_cm-1": 154, "symmetry": "B2", "area_percent_of_strongest": 4, "kinetic_energy_and_motion": "In 74%, O 24%"}, {"frequency_cm-1": 172, "symmetry": "B1", "area_percent_of_strongest": "<1", "kinetic_energy_and_motion": "In 70%, O 20%"}, {"frequency_cm-1": 177, "symmetry": "A2", "area_percent_of_strongest": 16, "kinetic_energy_and_motion": "O 53%, In 41%"}, {"frequency_cm-1": 197, "symmetry": "A1", "area_percent_of_strongest": 2, "kinetic_energy_and_motion": "In 68%, O 26%"}, {"frequency_cm-1": 204, "symmetry": "B2", "area_percent_of_strongest": 2, "kinetic_energy_and_motion": "O 49%, In 42%"}, {"frequency_cm-1": 208, "symmetry": "B1", "area_percent_of_strongest": 1, "kinetic_energy_and_motion": "O 64%, In 32%; stretches Bi–O"}, {"frequency_cm-1": 213, "symmetry": "A2", "area_percent_of_strongest": "<1", "kinetic_energy_and_motion": "In 76%"}, {"frequency_cm-1": 217, "symmetry": "A1", "area_percent_of_strongest": 11, "kinetic_energy_and_motion": "O 58%, In 35%; stretches Bi–O"}, {"frequency_cm-1": 221, "symmetry": "B2", "area_percent_of_strongest": 3, "kinetic_energy_and_motion": "In 53%, O 31%, Bi 15%"}, {"frequency_cm-1": 222, "symmetry": "B1", "area_percent_of_strongest": 3, "kinetic_energy_and_motion": "In 51%, O 25%, Bi 24%"}, {"frequency_cm-1": 245, "symmetry": "B1", "area_percent_of_strongest": 3, "kinetic_energy_and_motion": "O 81%, In 18%"}, {"frequency_cm-1": 249, "symmetry": "B2", "area_percent_of_strongest": 2, "kinetic_energy_and_motion": "O 56%, In 36%"}, {"frequency_cm-1": 257, "symmetry": "A1", "area_percent_of_strongest": 19, "kinetic_energy_and_motion": "O 88%"}, {"frequency_cm-1": 260, "symmetry": "B1", "area_percent_of_strongest": 14, "kinetic_energy_and_motion": "O 90%"}, {"frequency_cm-1": 264, "symmetry": "A2", "area_percent_of_strongest": "<1", "kinetic_energy_and_motion": "O 94%"}, {"frequency_cm-1": 266, "symmetry": "A1", "area_percent_of_strongest": 9, "kinetic_energy_and_motion": "O 99%"}, {"frequency_cm-1": 307, "symmetry": "A1", "area_percent_of_strongest": 2, "kinetic_energy_and_motion": "O 97%; stretches Bi–O"}, {"frequency_cm-1": 308, "symmetry": "A2", "area_percent_of_strongest": 7, "kinetic_energy_and_motion": "O 94%"}, {"frequency_cm-1": 319, "symmetry": "B2", "area_percent_of_strongest": 5, "kinetic_energy_and_motion": "O 95%"}, {"frequency_cm-1": 331, "symmetry": "A2", "area_percent_of_strongest": "<1", "kinetic_energy_and_motion": "O 98%; stretches Bi–O"}, {"frequency_cm-1": 333, "symmetry": "B2", "area_percent_of_strongest": 5, "kinetic_energy_and_motion": "O 98%"}, {"frequency_cm-1": 341, "symmetry": "B1", "area_percent_of_strongest": 6, "kinetic_energy_and_motion": "O 94%; stretches In–O and Bi–O"}, {"frequency_cm-1": 360, "symmetry": "B1", "area_percent_of_strongest": 15, "kinetic_energy_and_motion": "O 99%; stretches Bi–O"}, {"frequency_cm-1": 363, "symmetry": "A1", "area_percent_of_strongest": 38, "kinetic_energy_and_motion": "O 94%; stretches Bi–O"}, {"frequency_cm-1": 371, "symmetry": "A1", "area_percent_of_strongest": 13, "kinetic_energy_and_motion": "O 99%; stretches In–O and Bi–O"}, {"frequency_cm-1": 373, "symmetry": "A2", "area_percent_of_strongest": 1, "kinetic_energy_and_motion": "O 98%; stretches Bi–O"}, {"frequency_cm-1": 397, "symmetry": "B2", "area_percent_of_strongest": 5, "kinetic_energy_and_motion": "O 95%; stretches In–O"}, {"frequency_cm-1": 412, "symmetry": "B2", "area_percent_of_strongest": 2, "kinetic_energy_and_motion": "O 97%; stretches Bi–O"}, {"frequency_cm-1": 418, "symmetry": "B1", "area_percent_of_strongest": 3, "kinetic_energy_and_motion": "O 97%; stretches In–O"}, {"frequency_cm-1": 418, "symmetry": "A1", "area_percent_of_strongest": 1, "kinetic_energy_and_motion": "O 98%; stretches In–O and Bi–O"}, {"frequency_cm-1": 448, "symmetry": "A2", "area_percent_of_strongest": "<1", "kinetic_energy_and_motion": "O 96%; stretches In–O"}, {"frequency_cm-1": 467, "symmetry": "B2", "area_percent_of_strongest": 4, "kinetic_energy_and_motion": "O 98%; stretches Bi–O"}, {"frequency_cm-1": 487, "symmetry": "B1", "area_percent_of_strongest": 4, "kinetic_energy_and_motion": "O 93%; stretches In–O"}, {"frequency_cm-1": 495, "symmetry": "A2", "area_percent_of_strongest": "<1", "kinetic_energy_and_motion": "O 98%; stretches Bi–O and In–O"}, {"frequency_cm-1": 498, "symmetry": "A1", "area_percent_of_strongest": 5, "kinetic_energy_and_motion": "O 97%; stretches In–O"}, {"frequency_cm-1": 514, "symmetry": "A1", "area_percent_of_strongest": 1, "kinetic_energy_and_motion": "O 96%; stretches In–O"}, {"frequency_cm-1": 525, "symmetry": "B2", "area_percent_of_strongest": "<1", "kinetic_energy_and_motion": "O 97%; stretches In–O"}, {"frequency_cm-1": 527, "symmetry": "A2", "area_percent_of_strongest": "<1", "kinetic_energy_and_motion": "O 97%; stretches In–O"}, {"frequency_cm-1": 530, "symmetry": "B1", "area_percent_of_strongest": "<1", "kinetic_energy_and_motion": "O 96%; stretches In–O"}, {"frequency_cm-1": 537, "symmetry": "B1", "area_percent_of_strongest": 1, "kinetic_energy_and_motion": "O 97%; stretches In–O"}, {"frequency_cm-1": 576, "symmetry": "A2", "area_percent_of_strongest": "<1", "kinetic_energy_and_motion": "O 99%; stretches In–O"}, {"frequency_cm-1": 595, "symmetry": "B2", "area_percent_of_strongest": "<1", "kinetic_energy_and_motion": "O 100%; stretches In–O"}], "optical_modes_by_where_symmetry_allows_them": {"Raman": "15A2", "Raman and infrared": "14A1 + 14B1 + 14B2"}, "mean_electronic_permittivity": 5.44}, "ground_state": {"method": "r²SCAN", "program": "dft", "energy_above_hull_meV_per_atom": 29, "magnetic_order": "none"}, "notes_on_the_results": {"notes": ["The line at 149 cm⁻¹ is 76% as strong as the strongest, so the calculation's error could make them change places.", "In the vibration at 99 cm⁻¹, with the largest move of an atom taken as 0.1 Å, the first-order changes of length include −0.02 to +0.03 Å for In–O (2.14 to 2.29 Å long, and changing most at 2.17) and −0.14 to +0.08 Å for Bi–O (2.19 to 2.53 Å long, and changing most at 2.53).", "A separate calculation of its harmonic spectrum, by frozen waves, found no imaginary mode at its own wavevectors.", "The remaining notes are on the crystal's structure and ground state.", "Without spin–orbit coupling, a wide gap in r²SCAN of an oxide of Bi is typically within about 10% of the measured edge of absorption."]}, "run_times": {"this_property": ["r²SCAN DFPT Γ-point phonons, permittivity and Born charges with their ground state (20 atoms, 36 k-points, further k-points of its own for the field's response): 62 s on 16 vCPUs (AMD EPYC).", "r²SCAN DFPT Raman tensors and χ⁽²⁾ with their ground state (20 atoms, 18 k-points, 48-point k-mesh for the density and further k-points of its own for the field's response): 2.7 min on 16 vCPUs (AMD EPYC).", "Together these used 60 vCPU-minutes."]}}